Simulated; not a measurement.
{"formula": "Cs2Ce2PaS6", "space_group": "C2/m", "property": "Bader charges", "method": {"name": "r²SCAN+rVV10, with Bader's analysis of the density", "program": "our DFT code", "known_error": "In our tests on over 100 crystals, our DFT code's and VASP's mean charges of an element differed by 0.01 e in the median, and by about 0.3 e at most, in perchlorates, where our DFT code's match a calculation with all the electrons."}, "notes": ["A Bader charge is not an oxidation state: in a salt it's usually smaller, and in an alloy it also counts how the atoms share the space.", "Our own script averages the atoms' charges, and gives any maximum of the density on a bond between two like atoms of a non-metal or metalloid to those atoms.", "The values leave out spin–orbit coupling.", "The remaining notes are on the crystal's structure and ground state.", "Few compounds of Pa have been made, so a missing competing phase is likelier than usual.", "r²SCAN leaves the 4f electron of trivalent Ce at the Fermi level, which can make an insulator a metal. A partly filled 4f shell has several states in r²SCAN, and a calculation can end in one that is up to 0.1 eV per atom above the lowest.", "A partly filled 5f shell has several states in r²SCAN, and a calculation can end in one that is up to 0.1 eV per atom above the lowest, with another gap and another ranking of the magnetic orders.", "r²SCAN puts the filled 5f levels of protactinium too high and the empty ones too low, so the real gap may be much wider than r²SCAN's.", "With spin–orbit coupling a gap in r²SCAN+rVV10 is usually too narrow, so it needn't be nearer the real one than the gap without.", "r²SCAN+rVV10 can choose the wrong magnetic order, or give one to a crystal that really has none."], "caution": "The crystal's structure or ground state is in some doubt; see the notes after the results.", "structure": {"cell": {"a": 7.258, "b": 12.505, "c": 8.497, "beta": 106.83}, "sites": [["Cs", "4g", 0, 0.1698, 0], ["Ce", "4h", 0, 0.3341, 0.5], ["Pa", "2c", 0, 0, 0.5], ["S", "4i", 0.2567, 0, 0.3186], ["S", "8j", 0.2211, 0.1614, 0.681]], "relaxed_in": "r²SCAN+rVV10", "starting_structure": "a calculated one from the Alexandria database"}, "values": {"mean_charges_e": {"Cs": 0.82, "Ce": 1.88, "Pa": 2.25, "S": -1.27}, "mean_basin_volumes_Å3": {"Cs": 38.5, "Ce": 20.8, "Pa": 20.4, "S": 34.7}}, "ground_state": {"method": "r²SCAN+rVV10", "program": "our DFT code", "energy_above_hull_meV_per_atom": 26, "magnetic_order": "ferromagnetic", "kind_of_order_is_decided_in_this_method": false}, "notes_on_the_results": {"notes": ["The basins leave out 6% of the cell, where the density is under 0.001 electrons per bohr³.", "The remaining notes are on the crystal's structure and ground state.", "The ground state's moments on protactinium are the spins alone, without the orbital moments that spin–orbit coupling brings. The real moments on protactinium, and their order, may be quite different, or they may vanish.", "The magnetic order is undecided, since the lowest states are too close to rank with confidence.", "The magnetic order is in doubt, since the runs that ranked the orders may have filled the orbitals differently."]}, "run_times": {"this_property": ["Our DFT code, r²SCAN+rVV10 single point with Bader charges (11 atoms, 100 k-points, spin-polarised): 3.7 min on 16 vCPUs (AMD EPYC)."]}}